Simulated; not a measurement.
{"material": "amorphous SiO₂/largely crystalline HfO₂ with an oxide layer of 50% Bi and 50% Ca", "family": "dipole layers between amorphous silica and largely crystalline hafnia", "design": {"dopant": "Ca", "codopant": "Bi", "share": 50}, "added_cations_1e14_per_cm2": {"Bi": 3.63, "Ca": 3.63}, "method": "Learned potentials made this structure. NEP89 quenched the two films, and PET-MAD relaxed them, and then, with every mass set to 25 u, melted the middle of the stack at 5000 K, held it at 3200 K for 4.5 ps, cooled it to 1400 K in 9 ps and then to 100 K, and relaxed it. r²SCAN at 500 eV (PAW, Γ point, dipole correction) then relaxed it for up to 12 steps, towards 0.12 eV/Å. Atoms tagged 0 stayed where the potentials put them, and those tagged 2 moved as one body. The undoped stacks' and crystalline oxides' values were calculated beforehand in the DFT code, with the same PAW files. A threshold shift is the vacuum step of a blank, which is the same stack with a layer of HfO₂, less this stack's.", "check_against_measurements": "This method missed its check: for six elements, differences between mean shifts were 0.32 V off, where 0.25 was allowed and predicting no change gives 0.44. That supports a large change's direction, and not its size. The other quantities are unchecked. No measured shift was compared for Bi. No measured shift was compared for Ca.", "limits": "There is no silicon channel, gate metal or fixed charge, and the layer was put at the interface by hand. The potentials have no explicit long-range electrostatics. PET-MAD's energies favour large dipoles more than r²SCAN's do, so it probably exaggerates differences between layers. The slab's free faces can set its gap. The melt's height is fixed by an assumed volume for each oxide, which the added thickness mostly repeats.", "note": "This is one small glass. Its step scatters from glass to glass by 0.6 to 1.2 V, depending on the layer, so only the mean of many is a prediction. A state's shares are as the DFT code divides it among the atoms, and another division would give other shares.", "zero_of_the_shifts": "The blank only adds HfO₂ to HfO₂, which should shift nothing, yet its vacuum step lies 0.26 ± 0.05 V from that of the stack with no layer, for an unknown cause. So the zero of these shifts is unsure by about that much, and those from the blank were mostly more negative than the measured ones.", "threshold_shift_of_all_cells_V": {"mean": -0.897, "standard_error": 0.081, "cells": 127, "mean_from_the_stack_with_no_layer": -0.626}, "r2SCAN": {"vacuum_step_hafnia_less_silica_eV": -0.117, "slab_gap_eV": 3.397, "highest_filled_state_shares": {"O": 0.93, "Si": 0.0, "Hf": 0.03, "Bi": 0.02, "Ca": 0.03}, "lowest_empty_state_shares": {"O": 0.42, "Si": 0.04, "Hf": 0.02, "Bi": 0.52, "Ca": 0.0}, "threshold_shift_V": -1.476, "largest_force_left_eV_per_angstrom": 0.101, "dopants": {"Bi": {"effective_coordination_number": 4.17, "oxygen_bond_angstrom": 2.211, "share_of_its_oxygens_on_Si": 0.11, "share_of_its_oxygens_on_Hf": 0.78}, "Ca": {"effective_coordination_number": 3.57, "oxygen_bond_angstrom": 2.246, "share_of_its_oxygens_on_Si": 0.25, "share_of_its_oxygens_on_Hf": 0.58}}, "Si_O_Si_bridges": 46, "oxygens_on_one_Si": 4, "O_O_bonds": 0}, "structure_from_the_learned_potentials": {"cell_angstrom": [10.5, 10.5, 29.0], "elements": "O O O Si O O Si O O Si Si Si O O Si Si O Si O Si O Si Si Si O O Si O Si O O O Si Si O O Si O O Si O O Si O O O O O O O O O O Si O Si Si O O Si O O O O O O O O Si O O O O O O O Hf Hf Hf Hf Hf Hf O Hf O Hf O O O O Hf O Hf O O O Hf O O Hf O O O O O O Hf Hf O O O O Hf Hf O O O O O O O O O O Hf O O O O O Hf Hf Hf Hf O Hf O Hf O O O O O Hf Bi Bi O Ca O Ca O Bi O Bi O O O O O O Ca Ca", "tags": "100100001000001110111101111100100010100001000010111100110001100001110101211222212111111212221122221122111111212121212111212221212211222212121221111111111111111111", "positions_angstrom": [[3.882, 9.358, 12.173], [1.394, 6.51, 7.329], [8.62, 4.161, 5.072], [0.653, 6.601, 10.908], [8.257, 10.079, 8.611], [5.277, 7.773, 5.543], [3.845, 8.242, 6.111], [9.301, 0.424, 6.51], [4.675, 8.448, 9.939], [4.896, 7.31, 8.822], [1.675, 0.043, 8.697], [8.517, 4.153, 8.199], [9.757, 8.275, 7.243], [2.667, 0.768, 7.66], [8.35, 9.915, 10.198], [6.38, 1.42, 10.762], [5.587, 2.309, 11.883], [6.628, 7.547, 6.397], [4.549, 5.953, 9.653], [4.035, 9.763, 10.616], [3.983, 2.436, 9.787], [7.534, 7.896, 12.103], [4.367, 3.67, 6.114], [4.553, 8.112, 13.036], [9.881, 9.756, 10.714], [10.2, 5.403, 11.411], [8.603, 5.015, 11.227], [8.784, 8.676, 12.908], [2.022, 5.938, 5.946], [6.277, 7.185, 7.964], [7.518, 8.601, 10.639], [3.202, 4.806, 5.98], [3.911, 0.792, 6.649], [8.727, 9.536, 7.161], [6.54, 2.355, 9.445], [3.847, 7.892, 7.715], [10.23, 9.152, 12.206], [3.892, 2.138, 5.691], [4.679, 3.568, 7.704], [0.535, 7.675, 8.049], [0.061, 2.708, 6.24], [8.208, 3.729, 12.028], [7.195, 4.681, 5.742], [7.486, 8.92, 6.329], [1.434, 8.998, 8.293], [0.747, 5.16, 5.229], [1.531, 6.996, 18.101], [3.81, 9.864, 5.869], [0.069, 7.116, 9.492], [7.786, 0.701, 11.062], [6.215, 8.257, 12.95], [2.929, 1.815, 12.129], [7.202, 4.192, 7.28], [10.064, 4.243, 5.891], [7.773, 6.321, 11.874], [3.72, 5.789, 11.06], [5.148, 2.332, 8.632], [7.341, 6.294, 5.681], [0.371, 0.977, 8.496], [4.019, 2.709, 11.386], [2.587, 10.352, 10.074], [2.702, 7.331, 5.357], [9.688, 4.899, 7.342], [8.979, 2.593, 8.316], [5.714, 4.137, 5.264], [2.165, 6.086, 10.754], [3.883, 4.292, 11.651], [8.321, 4.892, 9.616], [9.943, 1.676, 7.364], [4.262, 6.716, 12.25], [5.21, 1.019, 7.645], [5.291, 0.269, 10.444], [9.996, 0.792, 23.928], [7.988, 2.186, 14.75], [4.84, 2.63, 14.496], [1.246, 3.186, 21.913], [2.999, 4.603, 22.394], [1.246, 1.94, 23.5], [8.252, 7.185, 23.504], [0.866, 2.017, 16.055], [6.498, 4.604, 22.393], [8.19, 2.808, 19.864], [6.506, 1.727, 19.984], [8.377, 8.283, 19.75], [0.313, 10.36, 13.085], [2.915, 0.462, 18.381], [10.101, 3.554, 16.357], [8.258, 8.434, 21.921], [4.673, 1.541, 18.117], [1.248, 5.713, 22.113], [9.999, 9.849, 22.406], [1.25, 8.435, 21.92], [1.236, 3.002, 19.807], [1.498, 4.312, 18.308], [10.002, 8.481, 23.883], [2.998, 8.483, 23.876], [8.248, 1.938, 23.498], [2.996, 3.235, 23.869], [4.683, 4.15, 18.389], [6.484, 5.276, 18.354], [9.997, 3.234, 23.874], [4.747, 0.465, 22.11], [10.031, 9.625, 20.237], [8.561, 9.414, 18.103], [6.471, 9.14, 20.165], [5.052, 6.702, 18.757], [4.572, 8.336, 19.794], [3.095, 5.625, 18.654], [4.749, 5.717, 22.105], [6.649, 4.411, 16.377], [6.495, 3.234, 23.864], [3.007, 4.29, 20.334], [2.996, 9.851, 22.403], [8.211, 3.064, 16.486], [3.002, 6.04, 23.922], [6.502, 4.348, 20.237], [8.25, 0.461, 22.114], [10.067, 4.323, 20.228], [1.172, 1.705, 18.114], [8.224, 4.111, 18.35], [2.997, 0.795, 23.925], [2.961, 7.106, 20.142], [1.245, 0.463, 22.115], [4.745, 3.191, 21.91], [6.497, 9.852, 22.402], [4.167, 9.304, 17.988], [6.499, 6.041, 23.921], [10.092, 7.118, 19.909], [8.253, 3.185, 21.912], [8.25, 5.714, 22.11], [10.001, 0.299, 18.42], [4.75, 2.793, 19.845], [4.746, 1.94, 23.494], [4.751, 7.187, 23.5], [9.998, 6.039, 23.926], [9.999, 4.6, 22.398], [9.932, 1.761, 19.892], [1.249, 7.186, 23.505], [2.94, 1.782, 19.952], [6.5, 8.483, 23.874], [2.976, 9.678, 20.235], [4.749, 8.439, 21.918], [6.495, 0.794, 23.923], [1.286, 8.258, 19.743], [4.341, 0.666, 14.698], [6.354, 0.131, 17.965], [6.167, 0.125, 15.771], [4.328, 3.797, 16.239], [0.639, 7.837, 11.983], [3.027, 7.856, 16.403], [4.02, 8.22, 14.5], [10.152, 5.597, 18.343], [8.183, 1.59, 17.896], [0.8, 1.842, 12.295], [1.239, 9.655, 18.214], [7.78, 6.756, 18.635], [3.456, 5.753, 16.682], [1.135, 2.442, 14.151], [10.092, 0.573, 16.244], [2.807, 1.099, 16.248], [6.673, 3.531, 13.601], [8.32, 0.047, 14.87]]}, "structure_after_r2SCAN": {"cell_angstrom": [10.5, 10.5, 29.0], "elements": "O O O Si O O Si O O Si Si Si O O Si Si O Si O Si O Si Si Si O O Si O Si O O O Si Si O O Si O O Si O O Si O O O O O O O O O O Si O Si Si O O Si O O O O O O O O Si O O O O O O O Hf Hf Hf Hf Hf Hf O Hf O Hf O O O O Hf O Hf O O O Hf O O Hf O O O O O O Hf Hf O O O O Hf Hf O O O O O O O O O O Hf O O O O O Hf Hf Hf Hf O Hf O Hf O O O O O Hf Bi Bi O Ca O Ca O Bi O Bi O O O O O O Ca Ca", "tags": "100100001000001110111101111100100010100001000010111100110001100001110101211222212111111212221122221122111111212121212111212221212211222212121221111111111111111111", "positions_angstrom": [[3.892, 9.338, 12.197], [1.394, 6.51, 7.329], [8.62, 4.161, 5.072], [0.664, 6.555, 10.885], [8.257, 10.079, 8.611], [5.277, 7.773, 5.543], [3.845, 8.242, 6.111], [9.301, 0.424, 6.51], [4.668, 8.454, 9.931], [4.896, 7.31, 8.822], [1.675, 0.043, 8.697], [8.517, 4.153, 8.199], [9.757, 8.275, 7.243], [2.667, 0.768, 7.66], [8.36, 9.89, 10.203], [6.393, 1.412, 10.759], [5.642, 2.318, 11.896], [6.628, 7.547, 6.397], [4.565, 5.954, 9.653], [4.035, 9.757, 10.641], [4.007, 2.434, 9.801], [7.548, 7.857, 12.1], [4.367, 3.67, 6.114], [4.561, 8.085, 13.051], [9.892, 9.728, 10.723], [10.215, 5.358, 11.388], [8.617, 4.976, 11.238], [8.812, 8.61, 12.901], [2.022, 5.938, 5.946], [6.277, 7.185, 7.964], [7.531, 8.574, 10.637], [3.202, 4.806, 5.98], [3.911, 0.792, 6.649], [8.727, 9.536, 7.161], [6.545, 2.341, 9.435], [3.847, 7.892, 7.715], [10.251, 9.096, 12.203], [3.892, 2.138, 5.691], [4.679, 3.568, 7.704], [0.535, 7.675, 8.049], [0.061, 2.708, 6.24], [8.258, 3.682, 12.044], [7.195, 4.681, 5.742], [7.486, 8.92, 6.329], [1.434, 8.998, 8.293], [0.747, 5.16, 5.229], [1.787, 6.918, 18.314], [3.81, 9.864, 5.869], [0.071, 7.094, 9.479], [7.794, 0.683, 11.047], [6.22, 8.202, 12.936], [3.013, 1.785, 12.162], [7.202, 4.192, 7.28], [10.064, 4.243, 5.891], [7.794, 6.286, 11.863], [3.722, 5.77, 11.052], [5.148, 2.332, 8.632], [7.341, 6.294, 5.681], [0.371, 0.977, 8.496], [4.07, 2.7, 11.407], [2.589, 10.349, 10.078], [2.702, 7.331, 5.357], [9.688, 4.899, 7.342], [8.979, 2.593, 8.316], [5.714, 4.137, 5.264], [2.168, 6.027, 10.701], [3.905, 4.281, 11.645], [8.314, 4.863, 9.624], [9.943, 1.676, 7.364], [4.211, 6.716, 12.245], [5.21, 1.019, 7.645], [5.291, 0.265, 10.473], [10.227, 0.674, 24.147], [8.209, 2.058, 14.94], [5.03, 2.513, 14.674], [1.478, 3.068, 22.131], [3.23, 4.485, 22.612], [1.478, 1.822, 23.718], [8.483, 7.067, 23.722], [1.107, 1.83, 16.242], [6.73, 4.486, 22.611], [8.417, 2.715, 20.08], [6.73, 1.641, 20.173], [8.602, 8.183, 19.976], [0.384, 10.253, 13.11], [3.135, 0.342, 18.616], [10.357, 3.382, 16.521], [8.489, 8.316, 22.139], [4.877, 1.436, 18.32], [1.479, 5.595, 22.331], [10.23, 9.731, 22.625], [1.481, 8.317, 22.138], [1.461, 2.899, 20.021], [1.708, 4.247, 18.552], [10.233, 8.363, 24.101], [3.229, 8.365, 24.095], [8.479, 1.82, 23.717], [3.227, 3.118, 24.087], [4.917, 4.045, 18.566], [6.718, 5.172, 18.567], [10.228, 3.116, 24.092], [4.978, 0.347, 22.328], [10.257, 9.52, 20.447], [8.786, 9.3, 18.316], [6.704, 9.041, 20.38], [5.292, 6.592, 18.982], [4.806, 8.22, 20.018], [3.334, 5.54, 18.864], [4.981, 5.599, 22.324], [6.897, 4.333, 16.558], [6.726, 3.116, 24.082], [3.263, 4.182, 20.534], [3.227, 9.733, 22.621], [8.457, 2.975, 16.672], [3.234, 5.922, 24.14], [6.733, 4.25, 20.437], [8.481, 0.343, 22.332], [10.277, 4.215, 20.435], [1.413, 1.612, 18.302], [8.462, 4.0, 18.54], [3.228, 0.677, 24.143], [3.194, 6.994, 20.37], [1.477, 0.345, 22.334], [4.976, 3.073, 22.128], [6.728, 9.734, 22.62], [4.397, 9.184, 18.211], [6.73, 5.923, 24.139], [10.331, 7.005, 20.131], [8.485, 3.068, 22.13], [8.481, 5.596, 22.328], [10.226, 0.182, 18.635], [4.958, 2.706, 20.054], [4.977, 1.823, 23.712], [4.982, 7.069, 23.718], [10.23, 5.921, 24.144], [10.23, 4.483, 22.616], [10.156, 1.658, 20.085], [1.481, 7.068, 23.723], [3.155, 1.675, 20.171], [6.732, 8.365, 24.092], [3.208, 9.57, 20.444], [4.98, 8.321, 22.136], [6.726, 0.676, 24.141], [1.521, 8.154, 19.97], [4.547, 0.538, 14.891], [6.552, 0.047, 18.186], [6.345, 0.018, 15.975], [4.611, 3.772, 16.398], [0.664, 7.786, 11.96], [3.251, 7.776, 16.572], [4.074, 8.162, 14.54], [10.379, 5.516, 18.559], [8.411, 1.481, 18.05], [0.903, 1.768, 12.45], [1.457, 9.553, 18.437], [7.998, 6.651, 18.884], [3.698, 5.689, 16.878], [1.358, 2.222, 14.32], [10.338, 0.396, 16.434], [3.019, 0.862, 16.429], [6.877, 3.321, 13.731], [8.508, -0.09, 15.171]]}, "run_times": ["melt and quench of 2 cells with the learned potential PET-MAD, 64 runs (162 atoms): 3,067 to 6,773 s each on 4 vCPUs (AMD EPYC, Intel Xeon).", "r²SCAN relaxation, 128 runs (162 atoms): 112 to 903 s each on 16 vCPUs (AMD EPYC, Intel Xeon).", "HSE06 single point, 4 runs (162 atoms): 463 to 796 s each on 16 vCPUs (AMD EPYC)."]}